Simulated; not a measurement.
{"material": "amorphous Ti₀.₆Be₀.₄O₁.₆ on monolayer WS₂", "family": "amorphous insulators on monolayer channels", "design": {"channel": "WS2", "host": "Ti", "guest": "Be", "share": 0.4, "nitrogen": 0}, "what": "one cell of amorphous Ti₀.₆Be₀.₄O₁.₆", "formula": "Be18Ti27O72", "method": "Quenched from the melt with the learned potential PET-MAD, which also gave the vibrations, and relaxed with its cell in r²SCAN (our DFT code). The gap with vibrations is from one snapshot, so its difference from the gap at rest is noisy. A gap is at Γ. It passes over one filled level for every 20 anions, and up to as many empty ones that are spread over fewer than ten atoms. The optical permittivity is from r²SCAN in VASP.", "check_against_measurements": {"summary": "This method failed its check, against 20 barriers for holes by photoemission on MoS₂ and WS₂ of one or more layers. A change of insulator was 1.31 eV off (root mean square), where 0.5 was allowed and predicting no change gives 1.28. The values were 1.0 eV off, and the worst, one each of TiO₂ and ZnO, 2.5 eV. Three changes of channel on silica were 0.95 eV off, against 0.57. Six conduction edges by internal photoemission were from 0.4 eV too low to 1.4 eV too high. These figures are from before hydrogen was tethered to the anions in the melt. The channel's gap, which the barrier for electrons subtracts, is unchecked, as are the density, the permittivity and the bonds.", "properties": {}}, "caveats": ["By our own rule, a cell is partly crystallised if its cations' strongest Bragg peak is over half a perfect crystal's. Glassy ones have 0.15 to 0.4 of it, and some lie between.", "The hybrid's gaps of these glasses can miss those of real films by about 2 eV either way. Silica's is 9.9 eV against a measured 8.9 (Afanas'ev and Stesmans, 2000)."], "quench_ps": 15.3, "partly_crystallised": false, "density_g_cm3": 3.21, "optical_permittivity_zz": 4.286, "gap_ev": {"r2scan": 3.22, "hse06": 4.447, "dielectric_dependent_pbe0": 5.053, "dielectric_dependent_pbe0_with_vibrations": 4.918}, "cations": {"Be": {"anions_around": 3.722, "median_bond_angstrom": 1.63}, "Ti": {"anions_around": 5.37, "median_bond_angstrom": 1.917}}, "largest_force_left_ev_angstrom": 0.035, "structure_from_learned_potential": {"lattice_angstrom": [[11.082, 0.0, 0.0], [0.0, 11.082, 0.0], [0.0, 0.0, 11.082]], "sites_fractional": [["O", 0.5087, 0.102, 0.9978], ["O", 0.735, 0.2141, 0.5755], ["O", 0.3767, 0.6332, 0.9849], ["O", 0.9393, 0.5885, 0.2055], ["O", 0.1886, 0.294, 0.3309], ["O", 0.4468, 0.2505, 0.7268], ["O", 0.5038, 0.2436, 0.4714], ["Ti", 0.1939, 0.8105, 0.7522], ["O", 0.9692, 0.4059, 0.363], ["O", 0.8335, 0.782, 0.2994], ["O", 0.7483, 0.0389, 0.988], ["O", 0.9505, 0.8981, 0.5153], ["O", 0.2984, 0.4757, 0.7795], ["O", 0.7414, 0.6245, 0.761], ["Ti", 0.9738, 0.8348, 0.924], ["O", 0.1696, 0.9138, 0.6114], ["Ti", 0.7132, 0.9884, 0.8391], ["Ti", 0.3181, 0.4628, 0.9635], ["O", 0.3809, 0.8525, 0.4992], ["Ti", 0.7705, 0.6938, 0.9225], ["O", 0.1895, 0.7597, 0.3976], ["Ti", 0.2233, 0.1331, 0.2908], ["Ti", 0.6983, 0.8855, 0.267], ["Be", 0.6691, 0.4479, 0.0583], ["Ti", 0.8948, 0.7532, 0.4544], ["O", 0.3674, 0.0556, 0.6915], ["Be", 0.8669, 0.0523, 0.0681], ["O", 0.8386, 0.1853, 0.1286], ["O", 0.6008, 0.835, 0.3824], ["Be", 0.705, 0.3712, 0.2961], ["Be", 0.5021, 0.8085, 0.7931], ["Be", 0.6977, 0.2871, 0.8475], ["O", 0.5712, 0.7715, 0.6666], ["O", 0.1578, 0.5593, 0.0297], ["Ti", 0.8532, 0.1284, 0.3001], ["Ti", 0.9755, 0.9924, 0.6444], ["Be", 0.009, 0.5393, 0.322], ["O", 0.0202, 0.1514, 0.6265], ["O", 0.6324, 0.7825, 0.1517], ["O", 0.8371, 0.2752, 0.7781], ["Ti", 0.0211, 0.5135, 0.9527], ["O", 0.1384, 0.6634, 0.7062], ["Be", 0.9148, 0.7278, 0.1836], ["O", 0.7359, 0.244, 0.3388], ["O", 0.9886, 0.1653, 0.3835], ["Be", 0.7028, 0.5105, 0.8223], ["O", 0.4567, 0.4051, 0.9255], ["O", 0.8229, 0.0355, 0.7113], ["O", 0.0069, 0.6305, 0.4384], ["Ti", 0.4691, 0.4074, 0.7434], ["Ti", 0.2341, 0.9093, 0.4643], ["Be", 0.8215, 0.3128, 0.0713], ["Be", 0.1654, 0.7565, 0.2615], ["O", 0.2249, 0.5346, 0.5281], ["O", 0.9869, 0.9798, 0.0039], ["O", 0.5492, 0.9478, 0.8177], ["O", 0.7596, 0.0252, 0.3917], ["Ti", 0.3739, 0.0079, 0.0673], ["O", 0.3208, 0.456, 0.1586], ["O", 0.6472, 0.1539, 0.799], ["Be", 0.2547, 0.4208, 0.2964], ["Ti", 0.2734, 0.7608, 0.0239], ["O", 0.6347, 0.0361, 0.1983], ["O", 0.0571, 0.4336, 0.814], ["O", 0.2777, 0.3039, 0.5607], ["O", 0.5578, 0.5351, 0.1185], ["Ti", 0.5292, 0.7016, 0.0555], ["Be", 0.6957, 0.7017, 0.6574], ["O", 0.6994, 0.3053, 0.9907], ["O", 0.5917, 0.7347, 0.9102], ["O", 0.5631, 0.0254, 0.5461], ["O", 0.2891, 0.0842, 0.4471], ["O", 0.1414, 0.7857, 0.9202], ["Ti", 0.6521, 0.1488, 0.4651], ["O", 0.3498, 0.8038, 0.795], ["Be", 0.2183, 0.5644, 0.1673], ["O", 0.7602, 0.4154, 0.1742], ["Ti", 0.1686, 0.176, 0.9791], ["O", 0.5981, 0.4373, 0.3544], ["O", 0.2246, 0.3223, 0.9838], ["Ti", 0.6304, 0.1576, 0.0918], ["O", 0.2242, 0.9265, 0.083], ["O", 0.4615, 0.4535, 0.582], ["O", 0.9342, 0.4061, 0.0441], ["Ti", 0.0645, 0.96, 0.166], ["O", 0.3779, 0.4267, 0.3726], ["Ti", 0.5375, 0.8673, 0.5295], ["O", 0.2623, 0.7029, 0.1775], ["O", 0.9455, 0.6484, 0.8965], ["Be", 0.5073, 0.3913, 0.4546], ["O", 0.0265, 0.8994, 0.7744], ["Ti", 0.9943, 0.2787, 0.7386], ["O", 0.4262, 0.8462, 0.0521], ["O", 0.1594, 0.5355, 0.2984], ["O", 0.8985, 0.9912, 0.2023], ["O", 0.0488, 0.382, 0.6038], ["O", 0.7278, 0.5348, 0.9612], ["O", 0.1232, 0.1332, 0.1409], ["Ti", 0.3753, 0.1788, 0.5642], ["Be", 0.1563, 0.6204, 0.4309], ["Ti", 0.4839, 0.4267, 0.2239], ["Be", 0.8815, 0.4792, 0.1557], ["O", 0.0493, 0.7965, 0.1922], ["Be", 0.7632, 0.1695, 0.7023], ["O", 0.0587, 0.1892, 0.8637], ["O", 0.7712, 0.7193, 0.5447], ["Ti", 0.461, 0.0988, 0.8125], ["O", 0.3564, 0.0993, 0.2025], ["O", 0.6348, 0.4022, 0.7754], ["O", 0.3061, 0.0857, 0.9264], ["Ti", 0.0539, 0.3055, 0.4449], ["Be", 0.3297, 0.4374, 0.5116], ["O", 0.8092, 0.8461, 0.8451], ["O", 0.8578, 0.7684, 0.0522], ["Ti", 0.163, 0.5043, 0.6807], ["O", 0.5418, 0.2855, 0.1719], ["O", 0.1493, 0.9786, 0.3145]]}, "structure_after_r2scan": {"lattice_angstrom": [[11.116, 0.199, 0.004], [0.199, 10.907, 0.018], [0.004, 0.018, 11.123]], "sites_fractional": [["O", 0.509, 0.1011, 0.9952], ["O", 0.7324, 0.2119, 0.5745], ["O", 0.3775, 0.6273, 0.9804], ["O", 0.9394, 0.5881, 0.2036], ["O", 0.1837, 0.2926, 0.3358], ["O", 0.4553, 0.2497, 0.7165], ["O", 0.5019, 0.2385, 0.4695], ["Ti", 0.1986, 0.8137, 0.7525], ["O", 0.965, 0.4081, 0.3678], ["O", 0.8362, 0.7838, 0.2977], ["O", 0.7511, 0.0382, 0.9869], ["O", 0.9531, 0.9055, 0.5147], ["O", 0.2983, 0.4759, 0.7814], ["O", 0.7532, 0.6283, 0.7667], ["Ti", 0.9783, 0.8338, 0.9212], ["O", 0.1697, 0.9209, 0.6121], ["Ti", 0.7169, 0.9967, 0.835], ["Ti", 0.3178, 0.456, 0.9665], ["O", 0.3849, 0.8511, 0.503], ["Ti", 0.7709, 0.7048, 0.9315], ["O", 0.1913, 0.7583, 0.4012], ["Ti", 0.2236, 0.1316, 0.2882], ["Ti", 0.6923, 0.8741, 0.2561], ["Be", 0.6675, 0.4499, 0.0621], ["Ti", 0.8922, 0.7629, 0.4548], ["O", 0.3635, 0.0592, 0.6923], ["Be", 0.8688, 0.0494, 0.0676], ["O", 0.8313, 0.1821, 0.1303], ["O", 0.593, 0.8257, 0.3673], ["Be", 0.704, 0.3726, 0.2995], ["Be", 0.5052, 0.8113, 0.7892], ["Be", 0.696, 0.2964, 0.8496], ["O", 0.5723, 0.7663, 0.6654], ["O", 0.1572, 0.5626, 0.0347], ["Ti", 0.8523, 0.1229, 0.3021], ["Ti", 0.9833, 0.9986, 0.6425], ["Be", 0.0066, 0.5407, 0.3232], ["O", 0.0192, 0.162, 0.6195], ["O", 0.6437, 0.7643, 0.1363], ["O", 0.8345, 0.2871, 0.7761], ["Ti", 0.0236, 0.5092, 0.9604], ["O", 0.1389, 0.6675, 0.7068], ["Be", 0.9212, 0.731, 0.183], ["O", 0.7331, 0.2414, 0.3406], ["O", 0.9861, 0.1625, 0.3834], ["Be", 0.7004, 0.5217, 0.8294], ["O", 0.4475, 0.3795, 0.9257], ["O", 0.8311, 0.0429, 0.7146], ["O", 0.0032, 0.6356, 0.4387], ["Ti", 0.4655, 0.4094, 0.742], ["Ti", 0.2371, 0.9092, 0.4652], ["Be", 0.819, 0.3124, 0.0746], ["Be", 0.1704, 0.7514, 0.2657], ["O", 0.2215, 0.5359, 0.53], ["O", 0.9915, 0.9816, 0.0023], ["O", 0.5541, 0.9535, 0.8105], ["O", 0.758, 0.0172, 0.3869], ["Ti", 0.3808, 0.0073, 0.0647], ["O", 0.3162, 0.4471, 0.1603], ["O", 0.6524, 0.1629, 0.8014], ["Be", 0.2503, 0.4172, 0.3005], ["Ti", 0.2731, 0.7584, 0.0298], ["O", 0.6318, 0.0272, 0.1923], ["O", 0.0577, 0.436, 0.8159], ["O", 0.2734, 0.3047, 0.5652], ["O", 0.5489, 0.5247, 0.1173], ["Ti", 0.5314, 0.6925, 0.0444], ["Be", 0.7022, 0.7039, 0.6624], ["O", 0.6984, 0.3116, 0.9927], ["O", 0.5882, 0.7382, 0.9005], ["O", 0.5684, 0.0149, 0.5447], ["O", 0.2892, 0.0828, 0.4454], ["O", 0.1464, 0.7835, 0.9191], ["Ti", 0.6521, 0.143, 0.4655], ["O", 0.3544, 0.8077, 0.7897], ["Be", 0.2166, 0.5615, 0.1693], ["O", 0.7593, 0.4174, 0.1785], ["Ti", 0.1656, 0.1736, 0.9776], ["O", 0.5922, 0.4367, 0.3552], ["O", 0.2108, 0.325, 0.9829], ["Ti", 0.6324, 0.1551, 0.0895], ["O", 0.2282, 0.9282, 0.0782], ["O", 0.4575, 0.4524, 0.5808], ["O", 0.9319, 0.4018, 0.0467], ["Ti", 0.0686, 0.9601, 0.163], ["O", 0.3726, 0.4228, 0.3747], ["Ti", 0.5441, 0.8563, 0.5232], ["O", 0.2696, 0.6972, 0.1823], ["O", 0.9471, 0.6483, 0.9056], ["Be", 0.5032, 0.3885, 0.4545], ["O", 0.0281, 0.9014, 0.7743], ["Ti", 0.9924, 0.2866, 0.7386], ["O", 0.4288, 0.8395, 0.0538], ["O", 0.156, 0.5369, 0.3002], ["O", 0.9064, 0.9896, 0.201], ["O", 0.0449, 0.39, 0.6052], ["O", 0.7194, 0.5461, 0.9696], ["O", 0.1215, 0.1359, 0.1407], ["Ti", 0.3739, 0.1764, 0.5637], ["Be", 0.1526, 0.6214, 0.4338], ["Ti", 0.4786, 0.4211, 0.2268], ["Be", 0.8802, 0.4781, 0.1583], ["O", 0.0564, 0.7932, 0.1926], ["Be", 0.7659, 0.178, 0.7032], ["O", 0.0596, 0.1865, 0.858], ["O", 0.7666, 0.7342, 0.5451], ["Ti", 0.4589, 0.1025, 0.8116], ["O", 0.3581, 0.0969, 0.2], ["O", 0.6276, 0.4166, 0.7833], ["O", 0.3081, 0.0878, 0.9243], ["Ti", 0.0488, 0.3024, 0.4506], ["Be", 0.326, 0.4359, 0.5132], ["O", 0.8116, 0.848, 0.8437], ["O", 0.8631, 0.78, 0.0537], ["Ti", 0.1613, 0.5052, 0.6822], ["O", 0.5415, 0.2778, 0.1746], ["O", 0.1554, 0.9763, 0.3111]]}, "run_times": ["r²SCAN and HSE06 on the channel in our DFT code, 2 runs (3 to 12 atoms): 22 to 28 s each on 16 vCPUs (AMD EPYC, Intel Xeon).", "melt, quench and vibrations of the glass with PET-MAD, 6 runs (117 atoms): 2,431 to 4,009 s each on 4 vCPUs (AMD EPYC).", "r²SCAN relaxation of the glass in our DFT code, 6 runs (117 atoms): 171 to 417 s each on 16 vCPUs (AMD EPYC).", "levels of the glass in our DFT code, once with HSE06 and twice with dielectric-dependent PBE0, 6 runs (117 atoms): 434 to 1,098 s each on 16 vCPUs (AMD EPYC, Intel Xeon).", "melt and quench of the film with PET-MAD, 16 runs (142 atoms): 2,211 to 3,028 s each on 4 vCPUs (AMD EPYC).", "relaxation of the sheet on the film with PET-MAD and D3, 16 runs (178 atoms): 366 to 1,260 s each on 4 vCPUs (AMD EPYC, Intel Xeon).", "r²SCAN+rVV10 relaxation of the stack in our DFT code, 16 runs (178 atoms): 61 to 103 s each on 16 vCPUs (AMD EPYC, Intel Xeon)."]}